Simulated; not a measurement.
{"formula": "Rh2VIn", "space_group": "I4/mmm", "property": "orbital make-up of the electronic states", "method": {"name": "r²SCAN, with Löwdin's projections of the states", "program": "our DFT code", "known_error": "In our tests on 61 crystals, our DFT code and VASP agreed within 0.05 eV on a centre and 1 point on a share nine times in ten, but another choice of orbitals often changes a share by 10 to 60% of itself, and typically moves a centre by 0.1 eV, or by 0.3 for an early metal's d and 0.7 for a metal's p."}, "notes": ["Our DFT code projects the states on free atoms' orbitals, made orthogonal by Löwdin's method, and our own script averages over energy, so counts and shares are approximate.", "A shell's centre is the mean energy of the middle 80% of its filled states, over all its element's atoms, and its marks are the means around their 10% and 90% points. Its count includes its share of the bonds, so a formally empty shell has one too.", "Energies are from the Fermi level, and states are counted down to −12 eV, or −17 for V 3d, In 5s and In 5p. A shell may have gaps between its marks, so its centre is a mean and needn't be a level. Weight in a distant band can pull a mark far out, and the centre too.", "Densities of states are of both spins, and are converged to about 5%, except beside narrow peaks and in dips. Those at the Fermi level are averaged over about 0.1 eV, so beside a steep edge they take in its tail.", "The rest of the states lies in shells that aren't named, such as most elements' outer s, or in no orbital, as between the atoms. Most metals' empty p shells aren't projected on, so their neighbours' counts and shares take in part of that weight.", "These states are calculated without spin–orbit coupling, which would split In 5p.", "The remaining notes are on the crystal's structure and ground state.", "A non-collinear magnetic order, of which none was calculated, may be lower.", "r²SCAN can give a metal moments that are too large, or that the real one lacks, and can choose the wrong order."], "structure": {"cell": {"a": 4.135, "c": 7.064}, "sites": [["Rh", "4d", 0, 0.5, 0.25], ["V", "2a", 0, 0, 0], ["In", "2b", 0, 0, 0.5]], "relaxed_in": "r²SCAN", "starting_structure": "a calculated one from the Alexandria database"}, "values": {"filled_shells": {"Rh 4d": {"electrons_per_atom": 8.4, "centre_eV": -2.75, "lower_mark_eV": -4.5, "upper_mark_eV": -1.2}, "V 3d": {"electrons_per_atom": 3.7, "centre_eV": -2.03, "lower_mark_eV": -4.3, "upper_mark_eV": -0.3}, "In 5s": {"electrons_per_atom": 1.1, "centre_eV": -6.7, "lower_mark_eV": -8.3, "upper_mark_eV": -1.8}, "In 5p": {"electrons_per_atom": 2.3, "centre_eV": -3.62, "lower_mark_eV": -5.7, "upper_mark_eV": -0.9}}, "states_at_the_fermi_level_per_eV_per_atom": 0.54, "mean_states_per_eV_per_atom_in_ranges_from_the_fermi_level": {"−1.5 to 0 eV": 0.84, "−0.3 to 0 eV": 0.6, "0 to 0.3 eV": 0.55, "0 to 1.5 eV": 0.92}, "shares_at_the_fermi_level_percent": {"V 3d": 46, "Rh 4d": 36, "In 5p": 11, "In 5s": 1, "the rest": 6}, "states_at_the_fermi_level_per_eV_per_atom_of_its_element": {"Rh 4d": 0.39, "V 3d": 1.0, "In 5s": 0.025, "In 5p": 0.24}}, "ground_state": {"method": "r²SCAN", "program": "our DFT code", "energy_above_hull_meV_per_atom": 54, "magnetic_order": "antiferromagnetic"}, "notes_on_the_results": {"notes": ["Within 1.5 eV of the Fermi level the density of states, per eV and atom and averaged over about 0.1 eV, is highest (1.56) at the lower end of that range. Within 1.5 eV of the Fermi level it is lowest (0.52) at −0.60 eV."]}, "run_times": {"this_property": ["Our DFT code, r²SCAN single point with density of states (16 atoms, 225 k-points, 1,280-point k-mesh for the density of states, spin-polarised): 1.7 min on 16 vCPUs (Intel Xeon)."]}}